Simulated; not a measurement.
{"formula": "Sr2CoRu3Si4", "space_group": "P-4m2", "property": "electric field gradients and quadrupole couplings", "method": {"name": "r²SCAN", "program": "dft", "known_error": "In our tests on 74 crystals, 83 quadrupole couplings of various elements lay typically 10% from the measured ones, and within 25% four times in five, though small ones can be far off."}, "notes": ["The gradients are for atoms at rest. Vzz is the tensor's principal value of largest size. A coupling is the size of eQVzz/h, for the isotope's tabulated quadrupole moment Q (Stone, IAEA, INDC(NDS)-0833, 2021). A site's number counts its element's sites in the structure's order.", "The remaining notes are on the crystal's structure and ground state.", "r²SCAN puts the magnetic metals Cr, Fe and Co too low in energy beside many of their compounds, so one that has been made can seem unstable, most of all where that element is among its competing phases."], "structure": {"cell": {"a": 4.159, "c": 10.339}, "sites": [["Sr", "2g", 0, 0.5, 0.2485], ["Co", "1a", 0, 0, 0], ["Ru", "1b", 0.5, 0.5, 0], ["Ru", "1c", 0.5, 0.5, 0.5], ["Ru", "1d", 0, 0, 0.5], ["Si", "2g", 0, 0.5, 0.605], ["Si", "2g", 0, 0.5, 0.8971]], "relaxed_in": "r²SCAN", "starting_structure": "a calculated one, made by putting other elements into a structure from the Materials Project or the Crystallography Open Database and relaxing it with the learned potential PET-OMat"}, "values": {"sites": {"Sr": {"Vzz_1e21_V_per_m2": -7.85, "asymmetry": 0.01, "isotope": "87Sr", "quadrupole_coupling_size_MHz": 57.9, "highest_NQR_line_MHz": 9.65}, "Co": {"Vzz_1e21_V_per_m2": -3.38, "asymmetry": 0.0, "Vzz_axis": "along c", "isotope": "59Co", "quadrupole_coupling_size_MHz": 34.3, "highest_NQR_line_MHz": 7.36}, "Ru1": {"Vzz_1e21_V_per_m2": 2.7, "asymmetry": 0.0, "isotope": "101Ru", "quadrupole_coupling_size_MHz": 30.0, "highest_NQR_line_MHz": 8.99}, "Ru2": {"Vzz_1e21_V_per_m2": 9.57, "asymmetry": 0.0, "isotope": "101Ru", "quadrupole_coupling_size_MHz": 106, "highest_NQR_line_MHz": 31.9}, "Ru3": {"Vzz_1e21_V_per_m2": 9.78, "asymmetry": 0.0, "isotope": "101Ru", "quadrupole_coupling_size_MHz": 109, "highest_NQR_line_MHz": 32.6}, "Si1": {"Vzz_1e21_V_per_m2": 4.22, "asymmetry": 0.0}, "Si2": {"Vzz_1e21_V_per_m2": 3.36, "asymmetry": 0.58}}}, "ground_state": {"method": "r²SCAN", "program": "dft", "energy_above_hull_meV_per_atom": 34, "magnetic_order": "none"}, "notes_on_the_results": {"notes": ["By Löwdin's projections, Co's d orbitals hold 8.01 electrons, and dxy + dx²−y² − (dxz + dyz)/2 − dz² is −0.29, with z along the axis of Vzz. These counts move charge from anions to cations, so they compare only between sites with like neighbours, and to about 0.03 electron. A positive imbalance makes Vzz more positive, but uneven p orbitals, which aren't counted, often outweigh it.", "At Sr, Ru1, Ru2, Ru3, Si1 and Si2, a coarser mesh of k-points may change the gradient by up to a quarter, or by 0.04 × 10²¹ V/m² where it is small."]}, "run_times": {"this_property": ["r²SCAN single point with electric field gradients (10 atoms, 2,250 k-points): 28 s on 16 vCPUs (AMD EPYC).", "r²SCAN single point with electric field gradients (10 atoms, 1,014 k-points): 40 s on 4 vCPUs (AMD EPYC).", "r²SCAN single point (10 atoms, 486 k-points): 38 s on 4 vCPUs (AMD EPYC).", "Together these used 13 vCPU-minutes."]}}